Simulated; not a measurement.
{"formula": "In2Si2O7", "space_group": "C2/m", "property": "self-trapping of a carrier as a small polaron", "of": {"carrier": "electron"}, "method": {"name": "r²SCAN supercell at one k-point, searched from several distortions in PBEsol, with the carrier's self-interaction avoided by taking its energy from an orbital of the distorted, neutral cell and its forces from a run with a twentieth of it, and corrected for the cell's size", "program": "VASP 6.6.1, with our DFT code for the permittivities, and pydefect 0.10.1 for the correction", "known_error": "In 34 cases in oxides and halides, of which only three were free holes, it agreed with measurement on whether a carrier traps itself."}, "notes": ["A starting distortion around a single atom was calculated for In, and for no other element.", "Only a few of the crystal's bonds and sites were distorted, so a trap elsewhere isn't ruled out.", "The remaining notes are on the crystal's structure and ground state.", "The gap in r²SCAN is typically 20 to 30% too narrow, by our tests."], "values": {"trapping_energy_eV": 0.0}, "structure": {"cell": {"a": 6.65, "b": 8.634, "c": 4.711, "beta": 102.82}, "sites": [["In", "4g", 0, 0.3078, 0], ["Si", "4i", 0.2201, 0, 0.4101], ["O", "2c", 0, 0, 0.5], ["O", "4i", 0.3897, 0, 0.7171], ["O", "8j", 0.2348, 0.1557, 0.2186]], "relaxed_in": "r²SCAN", "starting_structure": "a measured one from the Crystallography Open Database"}, "ground_state": {"method": "r²SCAN", "program": "our DFT code", "energy_above_hull_meV_per_atom": 0, "magnetic_order": "none"}, "notes_on_the_results": {"notes": ["The supercell has 88 atoms, and its images lie 10.3 Å apart. In that cell, at one mean-value k-point, away from Γ, VASP relaxed two starting distortions with PBEsol, in which none bound the electron, and then the likeliest that hadn't stayed localised with r²SCAN. In r²SCAN, at that k-point, the undistorted cell's lowest empty orbital is 48% on In, 44% on O and 8% on Si, counting only what lies within spheres about the atoms, which would miss much of it if it is s-like.", "No self-trapped electron was found. Held on a single In (one with 6 O neighbours), it costs 0.6 eV more than a free one in PBEsol. From the likeliest other starting structure it spread too far to count as localised in both functionals, even when the forces that it exerts on the atoms were artificially increased. So the trapping energy is given as 0. A large polaron, wider than the cell, isn't ruled out."]}, "run_times": {"this_property": ["Our DFT code, r²SCAN single point (11 atoms, 80 k-points): 7 s on 4 vCPUs (AMD EPYC).", "Our DFT code, r²SCAN DFPT Γ-point phonons, permittivity and Born charges with their ground state (11 atoms, 80 k-points, further k-points of its own for the field's response): 21 s on 16 vCPUs (AMD EPYC).", "pydefect, finite-size charge corrections, 2 runs: 3 to 6 s each on 4 vCPUs (AMD EPYC)."]}}